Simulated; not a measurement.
{"formula": "La4Cu3Ag", "space_group": "Pmm2", "property": "plasma frequency and Fermi velocity", "method": {"name": "r²SCAN", "program": "The DFT code and BoltzTraP2 26.3.1", "known_error": "In our tests on 28 metals, its plasma frequencies missed the measured ones by 13% in the median and were mostly too high, most of all in the magnets Fe and FeSn, at 1.7 and 2.6 times the measured."}, "notes": ["BoltzTraP2 interpolated the bands from 1188 irreducible k-points. The sums over the Fermi surface are at 300 K, without spin–orbit coupling. The plasma frequency is Drude's, unscreened. All electrons are taken to have one mean free path λ, which isn't calculated. Correlations that make electrons heavier are left out.", "These are the figures of the magnetic order that is given, and can change much with that order."], "caution": "The crystal's structure or ground state is in some doubt; see the notes after the results.", "values": {"plasma_frequency_eV": 3.17, "rms_fermi_velocity_1e5_m_per_s": 3.57, "resistivity_times_mean_free_path_1e-16_ohm_m2": 19.0, "lowest_plasma_frequency_eV": 2.57, "highest_plasma_frequency_eV": 3.53, "resistivity_times_mean_free_path_along_best_axis_1e-16_ohm_m2": 16.1, "resistivity_times_mean_free_path_along_worst_axis_1e-16_ohm_m2": 27.3, "spin_polarisation_of_current_percent": 3}, "structure": {"cell": {"a": 4.089, "b": 4.69, "c": 10.827}, "sites": [["La", "1a", 0, 0, 0], ["La", "1b", 0, 0.5, 0.2961], ["La", "1c", 0.5, 0, 0.503], ["La", "1d", 0.5, 0.5, 0.7758], ["Cu", "1a", 0, 0, 0.7029], ["Cu", "1b", 0, 0.5, 0.5807], ["Cu", "1c", 0.5, 0, 0.2141], ["Ag", "1d", 0.5, 0.5, 0.078]], "relaxed_in": "r²SCAN", "starting_structure": "a calculated one from the Alexandria database"}, "ground_state": {"method": "r²SCAN", "program": "dft", "energy_above_hull_meV_per_atom": 24, "magnetic_order": "ferromagnetic", "kind_of_order_is_decided_in_this_method": false}, "notes_on_the_results": {"notes": ["The plasma frequency is 3.53 eV along a, 3.33 along b and 2.57 along c, with a root mean square of 3.17.", "The resistivity times λ is 16.1 × 10⁻¹⁶ Ω m² along a, 16.9 along b and 27.3 along c, with a harmonic mean of 19.0.", "The mean plasma frequency is 2.27 eV for the majority spin and 2.21 eV for the minority spin, which add in squares. In these sums the two spins have 0.40 and 0.38 states per eV and atom, with root-mean-square velocities of 3.59 and 3.55 × 10⁵ m/s. With one relaxation time, the current's spin polarisation is 3%, in favour of the majority spin.", "The remaining notes are on the crystal's structure and ground state.", "The magnetic order is undecided, since the lowest states are too close to rank with confidence. DFT often gives a metal weak moments that the real one lacks, so this one's may not be real."]}, "run_times": {"this_property": ["r²SCAN single point with band energies, 8 runs (8 atoms, 432 k-points, spin-polarised): from 54 s (bands at 72 k-points) to 2.1 min (bands at 594 k-points) on 16 vCPUs (AMD EPYC), summing to 12 min.", "BoltzTraP2, band interpolation and Boltzmann transport, 4 runs (8 atoms): from 6 s (15 bands, 72 irreducible k-points) to 12 s (16 bands, 1,188 irreducible k-points) on 4 vCPUs (AMD EPYC), summing to 32 s.", "Together these used 3.3 vCPU-hours."]}}